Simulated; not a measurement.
{"material": "amorphous La₀.₉Ti₀.₁O₁.₅₅ on GaP", "family": "amorphous insulators on silicon, germanium and other cubic channels", "design": {"channel": "GaP", "host": "La", "guest": "Ti", "share": 0.1, "nitrogen": 0}, "what": "one periodic stack of amorphous La₀.₉Ti₀.₁O₁.₅₅ and GaP(001), with two interfaces", "formula": "Ga48La38Ti4O77P40", "method": "A stack is periodic, with two abrupt interfaces on GaP(001), and has no native oxide, interlayer, hydrogen or fixed charge. Both of the channel's faces end in Ga. The insulator has just enough extra anions to take the electrons of the faces' cut bonds. The insulator was melted and quenched between the faces by the learned potential PET-MAD, with every mass set to 25 u, under restraints that keep the channel whole, its back bonds free of anions, the anions apart and the film unpolarised. Then r²SCAN relaxed it for up to about eight steps at one k-point, with the channel's inner planes held, and lined up the two sides by the potentials at their atoms. The insulator's edges are medians over 6 cells of the glass alone, which PET-MAD quenched and r²SCAN relaxed. They are from PBE0 with 1/ε∞ of exact exchange, in one snapshot of PET-MAD's zero-point and 300 K vibrations. The channel's edges are HSE06's at r²SCAN's lattice, with the valence edge raised as spin–orbit coupling raises r²SCAN's. The code is our DFT code, but for the channel's lattice and spin–orbit shift and the glass's ε∞, which are VASP's.", "check_against_measurements": {"summary": "This method failed its check, against internal photoemission from one group on 12 channels and photoemission from seven groups on silicon. Between channels, a change in the insulator's conduction edge over the channel's valence edge was 0.68 eV off (root mean square), where 0.5 was allowed and predicting no change gives 0.70. A change of insulator was 0.69 eV off for electrons, against 0.64, and 0.87 for holes, against 0.92. Without silica, both were about twice as far off as predicting no change. Against internal photoemission, the conduction edges of insulators other than silica lay 0.5 eV too low on silicon, on average, and 0.5 eV too high on germanium. Barriers for holes were 0.7 eV too high on average, and Al₂O₃'s and HfO₂'s on silicon 0.9 to 2.3 eV too high. Nine of the alloy channels weren't compared, SiGe among them. The channel's gap, which the barrier for electrons subtracts, is unchecked, as are the density, the permittivity and the bonds.", "properties": {}}, "caveats": ["The potential feels no long-range field, and it sets where the ions near the interface end up, and so the interface's dipole. Melting eight pairs again in r²SCAN moved their mean barriers by up to 0.7 eV, and the standard errors leave that out.", "A stack has a gap if r²SCAN gives it over 0.3 eV at its one k-point. The others are averaged in, and the mean is unsound if they are the majority.", "By our own rule, a cell is partly crystallised if its cations' strongest Bragg peak is over half a perfect crystal's. Glassy ones have 0.15 to 0.4 of it, and some lie between.", "The hybrid's gaps of these glasses can miss those of real films by about 2 eV either way. Silica's is 9.9 eV against a measured 8.9 (Afanas'ev and Stesmans, 2000)."], "this_stack": {"electron_barrier_ev": 1.308, "hole_barrier_ev": 1.569, "r2scan_gap_at_one_k_point_ev": 2.112}, "mean_of_all_stacks": {"electron_barrier_ev": 1.304, "hole_barrier_ev": 1.574, "percent_with_a_gap": 100.0}, "partly_crystallised": false, "strongest_bragg_peak_of_the_cations": 0.321, "mean_atom_of_the_channel_faces": {"bonds_to_insulator_anions": 1.938, "bonds_to_insulator_cations": 0.0, "bonds_along_the_face": 0.0, "share_with_under_four_bonds": 0.062}, "largest_force_left_ev_angstrom": 0.367, "quench_ps": 13.8, "structure_from_learned_potential": {"lattice_angstrom": [[10.9, 0.0, 0.0], [0.0, 10.9, 0.0], [0.0, 0.0, 32.637]], "sites_fractional": [["Ga", 0.0036, 0.9671, 0.4146], ["Ga", 0.2554, 0.2745, 0.4141], ["Ga", 0.9891, 0.4881, 0.4135], ["Ga", 0.2183, 0.7026, 0.428], ["Ga", 0.5431, 0.0462, 0.4265], ["Ga", 0.77, 0.2608, 0.4146], ["Ga", 0.4911, 0.4864, 0.4206], ["Ga", 0.7517, 0.783, 0.4187], ["P", 0.1219, 0.3789, 0.3715], ["P", 0.3792, 0.1251, 0.3823], ["P", 0.1359, 0.8512, 0.3772], ["P", 0.3742, 0.6246, 0.3805], ["P", 0.6274, 0.3764, 0.3773], ["P", 0.8913, 0.1221, 0.377], ["P", 0.6196, 0.8926, 0.378], ["P", 0.8626, 0.6298, 0.3787], ["Ga", 0.0013, 0.2485, 0.3323], ["Ga", 0.2539, 0.9961, 0.3369], ["Ga", 0.9973, 0.7458, 0.3345], ["Ga", 0.255, 0.5061, 0.3338], ["Ga", 0.4993, 0.2494, 0.3356], ["Ga", 0.7545, 0.004, 0.3346], ["Ga", 0.4969, 0.7527, 0.3364], ["Ga", 0.747, 0.5015, 0.3345], ["P", 0.125, 0.125, 0.2922], ["P", 0.375, 0.375, 0.2922], ["P", 0.125, 0.625, 0.2922], ["P", 0.375, 0.875, 0.2922], ["P", 0.625, 0.125, 0.2922], ["P", 0.875, 0.375, 0.2922], ["P", 0.625, 0.625, 0.2922], ["P", 0.875, 0.875, 0.2922], ["Ga", 0.0, 0.0, 0.2505], ["Ga", 0.25, 0.25, 0.2505], ["Ga", 0.0, 0.5, 0.2505], ["Ga", 0.25, 0.75, 0.2505], ["Ga", 0.5, 0.0, 0.2505], ["Ga", 0.75, 0.25, 0.2505], ["Ga", 0.5, 0.5, 0.2505], ["Ga", 0.75, 0.75, 0.2505], ["P", 0.125, 0.375, 0.2087], ["P", 0.375, 0.125, 0.2087], ["P", 0.125, 0.875, 0.2087], ["P", 0.375, 0.625, 0.2087], ["P", 0.625, 0.375, 0.2087], ["P", 0.875, 0.125, 0.2087], ["P", 0.625, 0.875, 0.2087], ["P", 0.875, 0.625, 0.2087], ["Ga", 0.0, 0.25, 0.167], ["Ga", 0.25, 0.0, 0.167], ["Ga", 0.0, 0.75, 0.167], ["Ga", 0.25, 0.5, 0.167], ["Ga", 0.5, 0.25, 0.167], ["Ga", 0.75, 0.0, 0.167], ["Ga", 0.5, 0.75, 0.167], ["Ga", 0.75, 0.5, 0.167], ["P", 0.125, 0.125, 0.1252], ["P", 0.375, 0.375, 0.1252], ["P", 0.125, 0.625, 0.1252], ["P", 0.375, 0.875, 0.1252], ["P", 0.625, 0.125, 0.1252], ["P", 0.875, 0.375, 0.1252], ["P", 0.625, 0.625, 0.1252], ["P", 0.875, 0.875, 0.1252], ["Ga", 0.9981, 0.0003, 0.0846], ["Ga", 0.2503, 0.2549, 0.0842], ["Ga", 0.002, 0.4984, 0.0823], ["Ga", 0.2477, 0.7539, 0.085], ["Ga", 0.5051, 0.0009, 0.0825], ["Ga", 0.7522, 0.2445, 0.0823], ["Ga", 0.5018, 0.5022, 0.0822], ["Ga", 0.7466, 0.7505, 0.0804], ["P", 0.142, 0.3869, 0.0398], ["P", 0.3723, 0.1271, 0.0425], ["P", 0.1193, 0.8749, 0.0434], ["P", 0.3862, 0.6503, 0.0429], ["P", 0.6296, 0.3705, 0.0381], ["P", 0.8823, 0.1196, 0.0392], ["P", 0.6354, 0.8901, 0.0349], ["P", 0.8711, 0.6158, 0.0386], ["Ga", 0.0264, 0.2399, 0.0041], ["Ga", 0.2328, 0.0093, 0.0032], ["Ga", 0.0041, 0.7433, 0.0015], ["Ga", 0.2533, 0.5498, 0.0014], ["Ga", 0.4926, 0.2498, 0.0009], ["Ga", 0.7935, 0.9822, 0.989], ["Ga", 0.4696, 0.8065, 0.9981], ["Ga", 0.7831, 0.4624, 0.995], ["O", 0.4365, 0.9827, 0.8735], ["La", 0.9069, 0.3458, 0.5149], ["O", 0.121, 0.9774, 0.5975], ["La", 0.6815, 0.7339, 0.8083], ["O", 0.6387, 0.4786, 0.6131], ["O", 0.5253, 0.98, 0.4783], ["O", 0.1099, 0.073, 0.7864], ["O", 0.2244, 0.0907, 0.5301], ["O", 0.8516, 0.5937, 0.6814], ["O", 0.3871, 0.3986, 0.6784], ["O", 0.9543, 0.1354, 0.5108], ["O", 0.5162, 0.7432, 0.9487], ["O", 0.7741, 0.0546, 0.9384], ["O", 0.8965, 0.8435, 0.9688], ["La", 0.3189, 0.9727, 0.7978], ["O", 0.1932, 0.9597, 0.9006], ["O", 0.2908, 0.7519, 0.6576], ["La", 0.8045, 0.3284, 0.6252], ["O", 0.4661, 0.408, 0.8319], ["La", 0.0824, 0.6268, 0.6637], ["O", 0.3322, 0.4928, 0.9545], ["O", 0.0885, 0.6532, 0.5422], ["O", 0.7246, 0.2953, 0.6915], ["O", 0.6752, 0.1311, 0.803], ["O", 0.5209, 0.5407, 0.4731], ["La", 0.8316, 0.8095, 0.6944], ["La", 0.1531, 0.9196, 0.6693], ["O", 0.1045, 0.9844, 0.4617], ["O", 0.6521, 0.2956, 0.8776], ["La", 0.423, 0.5978, 0.6178], ["O", 0.209, 0.5296, 0.6118], ["O", 0.4076, 0.5705, 0.548], ["La", 0.6699, 0.3462, 0.8083], ["O", 0.9172, 0.3544, 0.9763], ["O", 0.7473, 0.2985, 0.5542], ["O", 0.9802, 0.7959, 0.6351], ["La", 0.1685, 0.184, 0.5988], ["O", 0.5638, 0.6752, 0.6717], ["O", 0.812, 0.5505, 0.5314], ["La", 0.7553, 0.9916, 0.4963], ["O", 0.1212, 0.6408, 0.9762], ["O", 0.1221, 0.4551, 0.7095], ["O", 0.1629, 0.2574, 0.4627], ["O", 0.2096, 0.2983, 0.891], ["O", 0.8817, 0.8791, 0.4406], ["O", 0.8994, 0.8613, 0.5355], ["La", 0.4012, 0.1533, 0.686], ["La", 0.9818, 0.6354, 0.8518], ["La", 0.3421, 0.7939, 0.9054], ["O", 0.7475, 0.8683, 0.6314], ["O", 0.9438, 0.1546, 0.8735], ["La", 0.4976, 0.7496, 0.5049], ["O", 0.7036, 0.7665, 0.4737], ["O", 0.3266, 0.1819, 0.8252], ["O", 0.3759, 0.5696, 0.7378], ["O", 0.9306, 0.0283, 0.7124], ["O", 0.1316, 0.1264, 0.9746], ["O", 0.0445, 0.7803, 0.7159], ["La", 0.6012, 0.4495, 0.5378], ["O", 0.9535, 0.8438, 0.8541], ["La", 0.1939, 0.8585, 0.5376], ["O", 0.1121, 0.3771, 0.545], ["La", 0.7184, 0.0864, 0.735], ["La", 0.1402, 0.4682, 0.9223], ["O", 0.7095, 0.4948, 0.9452], ["La", 0.5503, 0.9158, 0.6129], ["Ti", 0.2837, 0.4311, 0.723], ["O", 0.6796, 0.8558, 0.8675], ["O", 0.6764, 0.1505, 0.4464], ["O", 0.4754, 0.2472, 0.9469], ["O", 0.0889, 0.5908, 0.4472], ["O", 0.2822, 0.2626, 0.739], ["La", 0.4382, 0.79, 0.7144], ["La", 0.9869, 0.9726, 0.9067], ["O", 0.2038, 0.8031, 0.8058], ["La", 0.7715, 0.6554, 0.6041], ["La", 0.3372, 0.6211, 0.8136], ["La", 0.5035, 0.4511, 0.9068], ["O", 0.364, 0.3828, 0.4372], ["O", 0.8779, 0.377, 0.4425], ["La", 0.4535, 0.1053, 0.5383], ["O", 0.287, 0.7425, 0.4777], ["O", 0.47, 0.6415, 0.8717], ["La", 0.0816, 0.2593, 0.8326], ["O", 0.3109, 0.9694, 0.7224], ["O", 0.5647, 0.9979, 0.6931], ["Ti", 0.111, 0.1229, 0.4905], ["O", 0.9571, 0.1872, 0.6105], ["O", 0.4092, 0.1037, 0.6127], ["O", 0.4348, 0.3131, 0.5294], ["O", 0.6558, 0.0148, 0.5596], ["La", 0.3142, 0.1289, 0.9093], ["O", 0.6978, 0.5229, 0.7638], ["O", 0.188, 0.1393, 0.6674], ["La", 0.909, 0.5023, 0.7443], ["La", 0.9015, 0.9757, 0.595], ["La", 0.7075, 0.7195, 0.9193], ["La", 0.8335, 0.2997, 0.9112], ["La", 0.2984, 0.4525, 0.501], ["O", 0.3899, 0.8834, 0.5525], ["La", 0.5908, 0.4695, 0.7034], ["O", 0.2479, 0.4262, 0.7912], ["O", 0.5883, 0.7231, 0.5775], ["O", 0.9235, 0.6624, 0.7873], ["La", 0.0676, 0.1896, 0.7276], ["Ti", 0.0891, 0.5186, 0.5747], ["O", 0.1952, 0.6194, 0.877], ["La", 0.9146, 0.695, 0.4941], ["O", 0.5133, 0.3036, 0.7589], ["O", 0.9533, 0.5011, 0.6069], ["O", 0.9773, 0.4198, 0.8745], ["O", 0.7662, 0.615, 0.863], ["La", 0.0035, 0.8795, 0.7816], ["O", 0.7693, 0.876, 0.7608], ["O", 0.4716, 0.791, 0.7855], ["La", 0.6364, 0.0543, 0.8696], ["O", 0.3468, 0.9115, 0.9742], ["O", 0.9426, 0.3123, 0.7744], ["Ti", 0.376, 0.3118, 0.7955]]}, "structure_after_r2scan": {"lattice_angstrom": [[10.9, 0.0, 0.0], [0.0, 10.9, 0.0], [0.0, 0.0, 32.637]], "sites_fractional": [["Ga", 0.9996, 0.9664, 0.416], ["Ga", 0.2532, 0.2744, 0.4128], ["Ga", 0.9854, 0.488, 0.4139], ["Ga", 0.2134, 0.7017, 0.4271], ["Ga", 0.5403, 0.0486, 0.4261], ["Ga", 0.7705, 0.2621, 0.4153], ["Ga", 0.4882, 0.4876, 0.4202], ["Ga", 0.7467, 0.7868, 0.4186], ["P", 0.1186, 0.3799, 0.3709], ["P", 0.3776, 0.1258, 0.3814], ["P", 0.1323, 0.8527, 0.3773], ["P", 0.372, 0.6256, 0.3795], ["P", 0.6268, 0.3771, 0.3773], ["P", 0.8911, 0.1226, 0.3773], ["P", 0.6167, 0.895, 0.377], ["P", 0.8598, 0.6313, 0.3786], ["Ga", 0.0004, 0.2477, 0.3323], ["Ga", 0.2529, 0.9953, 0.3372], ["Ga", 0.9959, 0.7452, 0.3349], ["Ga", 0.254, 0.5053, 0.3339], ["Ga", 0.4994, 0.2498, 0.3358], ["Ga", 0.7545, 0.0044, 0.3349], ["Ga", 0.4964, 0.753, 0.3366], ["Ga", 0.7468, 0.5018, 0.3347], ["P", 0.125, 0.125, 0.2922], ["P", 0.375, 0.375, 0.2922], ["P", 0.125, 0.625, 0.2922], ["P", 0.375, 0.875, 0.2922], ["P", 0.625, 0.125, 0.2922], ["P", 0.875, 0.375, 0.2922], ["P", 0.625, 0.625, 0.2922], ["P", 0.875, 0.875, 0.2922], ["Ga", 0.0, 0.0, 0.2505], ["Ga", 0.25, 0.25, 0.2505], ["Ga", 0.0, 0.5, 0.2505], ["Ga", 0.25, 0.75, 0.2505], ["Ga", 0.5, 0.0, 0.2505], ["Ga", 0.75, 0.25, 0.2505], ["Ga", 0.5, 0.5, 0.2505], ["Ga", 0.75, 0.75, 0.2505], ["P", 0.125, 0.375, 0.2087], ["P", 0.375, 0.125, 0.2087], ["P", 0.125, 0.875, 0.2087], ["P", 0.375, 0.625, 0.2087], ["P", 0.625, 0.375, 0.2087], ["P", 0.875, 0.125, 0.2087], ["P", 0.625, 0.875, 0.2087], ["P", 0.875, 0.625, 0.2087], ["Ga", 0.0, 0.25, 0.167], ["Ga", 0.25, 0.0, 0.167], ["Ga", 0.0, 0.75, 0.167], ["Ga", 0.25, 0.5, 0.167], ["Ga", 0.5, 0.25, 0.167], ["Ga", 0.75, 0.0, 0.167], ["Ga", 0.5, 0.75, 0.167], ["Ga", 0.75, 0.5, 0.167], ["P", 0.125, 0.125, 0.1252], ["P", 0.375, 0.375, 0.1252], ["P", 0.125, 0.625, 0.1252], ["P", 0.375, 0.875, 0.1252], ["P", 0.625, 0.125, 0.1252], ["P", 0.875, 0.375, 0.1252], ["P", 0.625, 0.625, 0.1252], ["P", 0.875, 0.875, 0.1252], ["Ga", 0.9981, 0.999, 0.0846], ["Ga", 0.2501, 0.2545, 0.0842], ["Ga", 0.0021, 0.497, 0.0824], ["Ga", 0.2487, 0.7512, 0.0847], ["Ga", 0.506, 0.9988, 0.0829], ["Ga", 0.7515, 0.2427, 0.082], ["Ga", 0.5021, 0.5004, 0.0815], ["Ga", 0.7469, 0.7476, 0.0804], ["P", 0.1398, 0.3846, 0.0399], ["P", 0.3693, 0.1207, 0.0443], ["P", 0.1148, 0.8683, 0.0439], ["P", 0.3819, 0.6439, 0.0417], ["P", 0.6252, 0.3636, 0.0375], ["P", 0.8797, 0.1151, 0.0391], ["P", 0.631, 0.8835, 0.0355], ["P", 0.8686, 0.6099, 0.0388], ["Ga", 0.0262, 0.2348, 0.0046], ["Ga", 0.2305, 0.0025, 0.0052], ["Ga", 0.9996, 0.7375, 0.0009], ["Ga", 0.2457, 0.5459, 0.9993], ["Ga", 0.4836, 0.2409, 0.0003], ["Ga", 0.7871, 0.9724, 0.9902], ["Ga", 0.4645, 0.8006, 0.9973], ["Ga", 0.7823, 0.453, 0.9951], ["O", 0.4091, 0.9526, 0.8757], ["La", 0.9023, 0.3535, 0.5182], ["O", 0.1081, 0.9583, 0.597], ["La", 0.6504, 0.7081, 0.8105], ["O", 0.6259, 0.4692, 0.6098], ["O", 0.5177, 0.9848, 0.4775], ["O", 0.0854, 0.041, 0.7878], ["O", 0.2055, 0.0912, 0.5317], ["O", 0.8398, 0.5678, 0.6789], ["O", 0.345, 0.3571, 0.6836], ["O", 0.9426, 0.1433, 0.5061], ["O", 0.5076, 0.7311, 0.9486], ["O", 0.7578, 0.0447, 0.9405], ["O", 0.8857, 0.8332, 0.969], ["La", 0.301, 0.9481, 0.8002], ["O", 0.165, 0.9335, 0.9046], ["O", 0.348, 0.7873, 0.6485], ["La", 0.7883, 0.3228, 0.627], ["O", 0.4376, 0.3794, 0.8348], ["La", 0.0498, 0.594, 0.669], ["O", 0.3168, 0.4886, 0.9517], ["O", 0.0767, 0.6482, 0.54], ["O", 0.7204, 0.3075, 0.6969], ["O", 0.6452, 0.0994, 0.8093], ["O", 0.5157, 0.5416, 0.4724], ["La", 0.8187, 0.788, 0.6978], ["La", 0.1652, 0.8836, 0.6654], ["O", 0.1006, 0.981, 0.463], ["O", 0.6348, 0.2757, 0.8811], ["La", 0.4181, 0.6014, 0.6169], ["O", 0.1946, 0.5526, 0.6161], ["O", 0.394, 0.566, 0.5468], ["La", 0.6388, 0.3167, 0.8119], ["O", 0.9181, 0.349, 0.9755], ["O", 0.7419, 0.2944, 0.5531], ["O", 0.9644, 0.7716, 0.635], ["La", 0.1535, 0.1649, 0.6021], ["O", 0.5493, 0.638, 0.6786], ["O", 0.7962, 0.5531, 0.5308], ["La", 0.747, 0.0, 0.4991], ["O", 0.1159, 0.6386, 0.9746], ["O", 0.0795, 0.4107, 0.711], ["O", 0.1624, 0.2536, 0.4609], ["O", 0.1755, 0.272, 0.8942], ["O", 0.8754, 0.8815, 0.4407], ["O", 0.8866, 0.8628, 0.5363], ["La", 0.3725, 0.1342, 0.6903], ["La", 0.9513, 0.5926, 0.8437], ["La", 0.3205, 0.7698, 0.9073], ["O", 0.7277, 0.8512, 0.6363], ["O", 0.9195, 0.1253, 0.8741], ["La", 0.4902, 0.7481, 0.5057], ["O", 0.6947, 0.7687, 0.4726], ["O", 0.2961, 0.1553, 0.83], ["O", 0.3363, 0.5336, 0.7393], ["O", 0.8897, 0.9949, 0.7205], ["O", 0.1344, 0.1226, 0.9774], ["O", 0.047, 0.763, 0.714], ["La", 0.5893, 0.4408, 0.5368], ["O", 0.9314, 0.8012, 0.8511], ["La", 0.1802, 0.8563, 0.5347], ["O", 0.1154, 0.3801, 0.5467], ["La", 0.6924, 0.0628, 0.741], ["La", 0.1174, 0.4491, 0.9219], ["O", 0.703, 0.4807, 0.9464], ["La", 0.5275, 0.9141, 0.6138], ["Ti", 0.2409, 0.3961, 0.7276], ["O", 0.6714, 0.8375, 0.8704], ["O", 0.6733, 0.151, 0.4448], ["O", 0.4533, 0.2337, 0.9472], ["O", 0.0854, 0.591, 0.4463], ["O", 0.2453, 0.2283, 0.7451], ["La", 0.4672, 0.7987, 0.7169], ["La", 0.9589, 0.9377, 0.902], ["O", 0.1831, 0.7785, 0.807], ["La", 0.7587, 0.6459, 0.604], ["La", 0.3103, 0.5964, 0.813], ["La", 0.4892, 0.4373, 0.9069], ["O", 0.3588, 0.3863, 0.4344], ["O", 0.8761, 0.3789, 0.443], ["La", 0.4363, 0.1024, 0.5375], ["O", 0.282, 0.7382, 0.4767], ["O", 0.4455, 0.6218, 0.8711], ["La", 0.0545, 0.2305, 0.8331], ["O", 0.3049, 0.945, 0.7264], ["O", 0.5466, 0.9985, 0.6917], ["Ti", 0.1014, 0.1249, 0.4897], ["O", 0.9372, 0.1704, 0.6157], ["O", 0.3804, 0.0987, 0.6132], ["O", 0.4246, 0.3087, 0.5254], ["O", 0.6374, 0.0131, 0.5595], ["La", 0.2861, 0.1073, 0.9116], ["O", 0.6509, 0.4961, 0.7687], ["O", 0.1619, 0.1007, 0.6706], ["La", 0.8514, 0.4517, 0.7405], ["La", 0.8886, 0.9564, 0.6005], ["La", 0.6997, 0.6983, 0.9209], ["La", 0.8168, 0.2704, 0.9144], ["La", 0.2878, 0.4541, 0.4993], ["O", 0.376, 0.8827, 0.5498], ["La", 0.5397, 0.4467, 0.7086], ["O", 0.2163, 0.398, 0.7941], ["O", 0.5726, 0.7196, 0.579], ["O", 0.8846, 0.637, 0.7784], ["La", 0.0357, 0.1542, 0.7284], ["Ti", 0.0861, 0.5215, 0.5757], ["O", 0.1613, 0.5919, 0.874], ["La", 0.9001, 0.6965, 0.4945], ["O", 0.4813, 0.2627, 0.7624], ["O", 0.9447, 0.4849, 0.6036], ["O", 0.9517, 0.3922, 0.8745], ["O", 0.7401, 0.5868, 0.8635], ["La", 0.9985, 0.8447, 0.7813], ["O", 0.6899, 0.8454, 0.7528], ["O", 0.4451, 0.7656, 0.7881], ["La", 0.6086, 0.0305, 0.8754], ["O", 0.3421, 0.9063, 0.9747], ["O", 0.9061, 0.275, 0.7762], ["Ti", 0.3452, 0.2821, 0.7988]]}, "definitions": "The barrier for holes is the channel's valence edge less the insulator's, and that for electrons is the insulator's conduction edge less the channel's. By our own rule, the glass's valence edge passes over one filled level for every 20 anions, which in oxides usually puts it 0.2 to 0.7 eV under the highest, and with nitrogen can put it further. Its conduction edge passes over up to as many empty levels that are spread over fewer than ten atoms.", "run_times": ["r²SCAN and HSE06 on the channel's crystal in our DFT code (8 atoms): 15 s on 16 vCPUs (AMD EPYC).", "melt, quench and vibrations of the glass with PET-MAD, 6 runs (92 atoms): 1,781 to 1,910 s each on 4 vCPUs (AMD EPYC).", "r²SCAN relaxation of the glass in our DFT code, 6 runs (92 atoms): 167 to 620 s each on 16 vCPUs (AMD EPYC).", "levels of the glass in our DFT code, once with HSE06 and twice with dielectric-dependent PBE0, 6 runs (92 atoms): 241 to 458 s each on 16 vCPUs (AMD EPYC, Intel Xeon).", "melt and quench of the insulator on the channel with PET-MAD, 10 runs (207 atoms): 588 to 1,758 s each on 16 vCPUs (AMD EPYC, Intel Xeon).", "r²SCAN relaxation of the stack in our DFT code, 10 runs (207 atoms): 202 to 767 s each on 16 vCPUs (AMD EPYC, Intel Xeon)."]}